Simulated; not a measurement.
{"formula": "Rb2Li2CoO4", "space_group": "P-1", "property": "band gap", "method": {"name": "HSE06, without phonons or spin–orbit coupling", "program": "dft", "known_error": "In our tests on 44 magnetic insulators of 3d metals, HSE06 missed the measured gap, mostly an edge of absorption, by 0.7 eV on average, and was usually too wide."}, "notes": ["Excitations within a partly filled d shell can absorb light far below this gap.", "Coordinates of k are in the reciprocal axes of the conventional cell.", "The remaining notes are on the crystal's structure and ground state.", "r²SCAN+U can choose the wrong magnetic order, or give one to a crystal that really has none."], "values": {"band_gap_eV": 3.25, "gap_type": "direct", "valence_top_at": "zone-boundary point k = (0, 0, 0.5)", "conduction_bottom_at": "zone-boundary point k = (0, 0, 0.5)", "least_direct_gap_eV": 3.25, "sizes_of_the_largest_moments_within_atomic_spheres_μB": {"Co": 3.04, "O": 0.47}}, "structure": {"cell": {"a": 5.609, "b": 5.724, "c": 8.783, "alpha": 83.68, "beta": 73.17, "gamma": 85.38}, "sites": [["Rb", "2i", 0.017, 0.1485, 0.2764], ["Rb", "2i", 0.2811, 0.7187, 0.0266], ["Li", "2i", 0.1977, 0.5899, 0.4207], ["Li", "2i", 0.4171, 0.1859, 0.4459], ["Co", "2i", 0.3586, 0.3151, 0.7243], ["O", "2i", 0.1285, 0.3582, 0.6124], ["O", "2i", 0.2335, 0.2015, 0.924], ["O", "2i", 0.3903, 0.8681, 0.3986], ["O", "2i", 0.4807, 0.4246, 0.2759]], "relaxed_in": "r²SCAN+U (U = 2.3 eV on Co)", "starting_structure": "a guess, made by putting other elements into another crystal's structure, and relaxing or resizing it with learned potentials"}, "ground_state": {"method": "r²SCAN+U", "program": "dft", "energy_above_hull_meV_per_atom": 0, "band_gap_eV": 1.93, "magnetic_order": "antiferromagnetic", "kind_of_order_is_decided_in_this_method": false}, "notes_on_the_results": {"notes": ["The conduction bands are as low at the zone-boundary point k = (0.5, 0, 0), to within 0.01 eV."]}, "run_times": {"this_property": ["HSE06 single point with band energies (18 atoms, 32 k-points, bands at 4 k-points, spin-polarised): 37 s on 16 vCPUs (AMD EPYC)."]}}